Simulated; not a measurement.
{"fragment": "Cu(cyclo[CCHCHCHCH])(P(CH3)3)", "formula": "CuPC8H13", "face": "θ-CuAl₂(101)", "about": "Part of a network of reactions for the thermal atomic layer deposition of CuAl2 on itself. The slab was cut from the crystal at rev-vdW-DF2's lattice (a = 6.044, c = 4.870 Å), and is 6.3 Å thick, with its lowest 42% of atoms held and Al and Cu outermost. In rev-vdW-DF2 its surface energy is 20% above that of the lowest face that was tried, (001), at chemical potentials midway between those of the film's equilibria with its two neighbouring solids. In rev-vdW-DF2's tests of this slab with Cl, CO and an adatom, a finer k-mesh than the energies' moved an energy of adsorption by up to 0.03 eV (2.5%), a wider cell (where the site was the same) by 0.01 eV (1.1%), and more held layers by 0.11 eV (10.4%), where the percentages are of those energies' mean size. By rev-vdW-DF2's static energies this ending would take up more Al even at the film's Al-poor limit, so a lone fragment here binds to a face that would probably be partly covered. The film is taken to be this form of the crystal, though it may grow in another, or be amorphous.", "method": "Plane-wave PAW DFT. rev-vdW-DF2 made the structures and vibrations, from starts that learned potentials proposed, and r²SCAN+rVV10, optB88-vdW and RPBE are single points on those structures. optB88-vdW is close kin to rev-vdW-DF2, so their agreement shows little, and RPBE has no dispersion, so it binds large fragments too weakly. A star marks what is adsorbed. Each fragment is alone in its cell on a clean face, where a film that grows is crowded and rough. Energies are electronic, with no zero-point energy unless they say so. The slab is Al64Cu32, with its lowest 40 atoms held, in a cell of 1.88 nm² by 25 Å, with a dipole correction. Its k-mesh is 2×2 shifted for structures and 2×2 shifted for energies, which are extrapolated from a Gaussian smearing of 0.2 eV. Each energy had a search for lower electronic states. rev-vdW-DF2's also tested for a magnet, and the other methods have spin only where it found one. Free molecules and solids were relaxed in rev-vdW-DF2 too, in cells and meshes of their own, and each method has one cutoff for them and the slab. Atoms count as bonded within 1.22 times the sum of their covalent radii plus 0.1 Å, and hollows of different stacking aren't told apart. Wavenumbers are with the slab held still, so by the reduced mass the stretch of a bond to one of its atoms is too low, by up to about half where that atom is much the lighter.", "search": "The learned potential PET-MAD relaxed 112 starts, which were made by docking it at random sites. It then tried 96 changes to the lowest. Another learned potential relaxed 144 more starts. DFT relaxed 4 of the proposed structures.", "known_errors": ["Against 9 binding energies of H, O and small molecules on Ru, Rh and Ir, derived from measurements, the mean absolute error was 0.33 eV (29% of the mean size) in rev-vdW-DF2, 0.49 (43%) in r²SCAN+rVV10, 0.33 (29%) in optB88-vdW and 0.29 (25%) in RPBE. In rev-vdW-DF2, all of them were too strong. RPBE's error is mostly that of NH₃ and two alkanes, which it binds too weakly or not at all. In rev-vdW-DF2, 7 differences between them of over 0.2 eV (0.61 on average) were 25% off, and 100% had the right sign. So rev-vdW-DF2 missed our pass mark (0.2 eV and 25%, with differences under 50% off and 85% right in sign). Trends between faces are barely tested. No measured case had a halogen, a precursor or a large ligand, or was on Mo or a compound.", "In all 26 whole reactions that were checked against tabulated enthalpies (of metal halides, carbonyls and RuO₄), all four methods put the way from the gaseous precursor to the film too far uphill, by a mean 1.6 to 1.9 eV a molecule (47% to 57% of the mean size). Their spread doesn't show this error, and how it's shared among the steps is unknown.", "A random 75 early fragments were searched again, about three times as hard and from another seed. In rev-vdW-DF2 that found a state over 0.1 eV lower (3% of a mean formation energy) in 6 of them, by at most 0.8 eV. The larger ones among them had had about 50 to 65 starts on PET-MAD, where later ones have 112."], "first_starts_that_became_something_else_on_PET-MAD": {"Cu(cyclo[C(P(CH3)3)CHCHCHCH])*": 7, "Cu(cyclo[CCHCHCHCH])* + P(CH3)3*": 2}, "formation_energy_eV": {"reaction": "Cu(solid) + 8 CH4(g) + PH3(g) → Cu(cyclo[CCHCHCHCH])(P(CH3)3)* + 11 H2(g)", "rev-vdW-DF2": 6.11, "r²SCAN+rVV10": 6.79, "optB88-vdW": 5.99, "RPBE": 8.26, "range": "2.27 eV, 33% of their mean size (0.80 eV without RPBE)", "signs": "agree"}, "in_rev-vdW-DF2": {"bonded": "Cu to 2 Al and 1 Cu; C to 1 Al and 1 Cu; C to 1 Al", "bonds_to_the_slab_Å": {"Cu1–Cu(s)": [2.35], "Cu1–Al(s)": [2.5, 2.76], "C15–Cu(s)": [2.09], "C15–Al(s)": [2.09], "C22–Al(s)": [2.25]}, "own_bonds_Å": {"Cu1–P6": 2.2, "C2–P6": 1.83, "P6–C7": 1.83, "P6–C11": 1.83, "Cu1–C15": 2.08, "C15–C16": 1.44, "C16–C18": 1.4, "C18–C20": 1.41, "C15–C22": 1.49, "C20–C22": 1.41}, "bader_charge_e": -0.95, "bader_charges_e": {"Cu1": -0.04, "C2": -0.53, "P6": 1.58, "C7": -0.55, "C11": -0.54, "C15": -0.71, "C16": -0.08, "C18": -0.06, "C20": -0.06, "C22": -0.34}, "work_function_eV": {"clean": 4.58, "with_it": 3.85}, "d_band_centre_of_the_bonded_atoms_when_clean_eV": -3.3, "largest_move_of_a_slab_atom_Å": 0.13, "wavenumbers_cm-1": "32 43 46 50 55 65 100 106 127 142 155 185 193 204 215 218 237 242 245 330 350 585 611 650 716 721 730 737 774 818 821 826 830 831 882 937 938 941 963 1033 1047 1090 1151 1266 1270 1272 1291 1313 1393 1403 1404 1409 1412 1413 1424 1426 2927 2934 2943 3008 3017 3022 3025 3030 3036 3040 3094 3107 3121", "structure_Å": "Cu1 0.00 0.00 1.52; C2 -0.11 -0.80 4.73; H3 -0.57 0.18 4.87; H4 0.42 -1.11 5.65; H5 -0.90 -1.53 4.51; P6 1.05 -0.71 3.31; C7 1.85 -2.36 3.29; H8 2.63 -2.38 2.52; H9 1.10 -3.12 3.04; H10 2.30 -2.59 4.27; C11 2.37 0.41 3.91; H12 3.16 0.48 3.15; H13 1.94 1.41 4.06; H14 2.80 0.04 4.85; C15 -1.09 1.76 1.48; C16 -2.16 1.94 2.43; H17 -3.11 1.41 2.38; C18 -1.81 2.91 3.38; H19 -2.43 3.25 4.20; C20 -0.53 3.42 3.05; H21 0.01 4.19 3.59; C22 -0.07 2.76 1.89; H23 0.94 2.83 1.48; Al(s) 1.28 0.86 -0.77; Cu(s) -1.33 0.70 -0.30; Al(s) -0.84 -1.79 -0.01; Al(s) -1.25 3.27 0.04"}, "run_times": ["a search for a fragment's poses with the learned potential PET-MAD (119 atoms): 1,859 s on 16 vCPUs (Intel Xeon).", "relaxations with a learned potential, and not DFT (119 atoms): 40 s on one shared H100.", "rev-vdW-DF2 relaxation of a slab, 5 runs (96 to 119 atoms): 142 to 1,499 s each on 16 vCPUs (AMD EPYC, Intel Xeon).", "rev-vdW-DF2 single point on a slab, with a search for lower electronic states, 3 runs (96 to 119 atoms): 40 to 451 s each on 16 vCPUs (Intel Xeon).", "r²SCAN+rVV10 single point on a slab, with a search for lower electronic states, 2 runs (96 to 119 atoms): 136 to 199 s each on 16 vCPUs (AMD EPYC, Intel Xeon).", "optB88-vdW single point on a slab, with a search for lower electronic states, 2 runs (96 to 119 atoms): 31 to 50 s each on 16 vCPUs (AMD EPYC).", "RPBE single point on a slab, with a search for lower electronic states, 2 runs (96 to 119 atoms): 27 to 28 s each on 16 vCPUs (AMD EPYC).", "rev-vdW-DF2 force constants of an adsorbate by finite differences in the DFT code, 4 runs (119 atoms): 549 to 2,347 s each on 16 vCPUs (AMD EPYC, Intel Xeon)."]}